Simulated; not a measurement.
{"material": "amorphous SiO₂/largely crystalline HfO₂ with an oxide layer of 50% Ba and 50% La", "family": "dipole layers between amorphous silica and largely crystalline hafnia", "design": {"dopant": "Ba", "codopant": "La", "share": 50}, "added_cations_1e14_per_cm2": {"Ba": 3.63, "La": 3.63}, "method": "Learned potentials made this structure. NEP89 quenched the two films, and PET-MAD relaxed them, and then, with every mass set to 25 u, melted the middle of the stack at 5000 K, held it at 3200 K for 4.5 ps, cooled it to 1400 K in 9 ps and then to 100 K, and relaxed it. r²SCAN at 500 eV (PAW, Γ point, dipole correction) then relaxed it for up to 12 steps, towards 0.12 eV/Å. Atoms tagged 0 stayed where the potentials put them, and those tagged 2 moved as one body. The undoped stacks' and crystalline oxides' values were calculated beforehand in the DFT code, with the same PAW files. A threshold shift is the vacuum step of a blank, which is the same stack with a layer of HfO₂, less this stack's.", "check_against_measurements": "This method missed its check: for six elements, differences between mean shifts were 0.32 V off, where 0.25 was allowed and predicting no change gives 0.44. That supports a large change's direction, and not its size. The other quantities are unchecked. No measured shift was compared for Ba.", "limits": "There is no silicon channel, gate metal or fixed charge, and the layer was put at the interface by hand. The potentials have no explicit long-range electrostatics. PET-MAD's energies favour large dipoles more than r²SCAN's do, so it probably exaggerates differences between layers. The slab's free faces can set its gap. The melt's height is fixed by an assumed volume for each oxide, which the added thickness mostly repeats.", "note": "This is one small glass. Its step scatters from glass to glass by 0.6 to 1.2 V, depending on the layer, so only the mean of many is a prediction. A state's shares are as the DFT code divides it among the atoms, and another division would give other shares.", "zero_of_the_shifts": "The blank only adds HfO₂ to HfO₂, which should shift nothing, yet its vacuum step lies 0.26 ± 0.05 V from that of the stack with no layer, for an unknown cause. So the zero of these shifts is unsure by about that much, and those from the blank were mostly more negative than the measured ones.", "threshold_shift_of_all_cells_V": {"mean": -1.017, "standard_error": 0.071, "cells": 128, "mean_from_the_stack_with_no_layer": -0.752}, "r2SCAN": {"vacuum_step_hafnia_less_silica_eV": 0.206, "slab_gap_eV": 3.709, "highest_filled_state_shares": {"O": 0.95, "Si": 0.0, "Hf": 0.05, "Ba": 0.0, "La": 0.0}, "lowest_empty_state_shares": {"O": 0.61, "Si": 0.34, "Hf": 0.02, "Ba": 0.01, "La": 0.02}, "threshold_shift_V": -1.172, "largest_force_left_eV_per_angstrom": 0.096, "dopants": {"Ba": {"effective_coordination_number": 6.81, "oxygen_bond_angstrom": 2.798, "share_of_its_oxygens_on_Si": 0.33, "share_of_its_oxygens_on_Hf": 0.7}, "La": {"effective_coordination_number": 4.76, "oxygen_bond_angstrom": 2.379, "share_of_its_oxygens_on_Si": 0.67, "share_of_its_oxygens_on_Hf": 0.44}}, "Si_O_Si_bridges": 41, "oxygens_on_one_Si": 14, "O_O_bonds": 0}, "HSE06_on_that_structure": {"vacuum_step_hafnia_less_silica_eV": 0.163, "slab_gap_eV": 4.652}, "structure_from_the_learned_potentials": {"cell_angstrom": [10.5, 10.5, 30.0], "elements": "O Si Si Si O O O Si O O O O O O O Si O O Si Si O O Si O O Si O O Si O Si O Si O Si O O O Si O O O O O Si Si O O O Si O O O O Si O O Si O O O O O Si O Si O Si Si Si O O O O Hf O O O Hf Hf O Hf O Hf Hf O O Hf O O O O Hf O O O O Hf Hf O O O Hf O O Hf O O O O Hf O Hf Hf O O Hf Hf Hf O O O O O O O O O Hf O O Hf Hf Hf Hf O O O O Hf O O O O Ba O La O La La O O O O O O Ba Ba O O Ba La", "tags": "000101011001010100111011011100010111100000010000100101010111101011000101121212111112222212121112122222221121222112121211212212111121221211222111111111111111111111", "positions_angstrom": [[7.743, 0.365, 5.798], [9.655, 6.299, 8.417], [7.18, 1.645, 6.673], [10.139, 7.106, 11.264], [1.966, 5.513, 6.0], [2.324, 3.588, 9.81], [10.245, 7.582, 7.632], [1.778, 9.189, 10.489], [6.647, 1.769, 14.07], [6.762, 8.245, 5.603], [7.498, 1.3, 8.251], [2.127, 0.219, 13.379], [8.402, 5.485, 7.766], [6.898, 5.13, 14.799], [0.429, 5.288, 8.338], [5.18, 1.097, 14.132], [3.124, 0.401, 7.024], [3.268, 7.054, 7.762], [3.113, 0.54, 12.107], [5.762, 5.994, 14.067], [5.602, 5.602, 12.486], [9.973, 4.476, 6.046], [4.969, 6.782, 11.493], [6.242, 7.81, 11.208], [5.882, 6.712, 7.591], [0.534, 10.324, 12.875], [8.945, 8.189, 11.636], [7.396, 10.011, 10.312], [1.796, 0.036, 7.894], [5.55, 1.588, 6.474], [4.544, 6.226, 8.349], [2.353, 1.665, 11.245], [3.195, 3.532, 8.441], [9.37, 6.484, 9.971], [0.274, 4.628, 16.136], [6.372, 7.559, 14.08], [0.438, 6.144, 15.476], [1.057, 1.199, 8.789], [6.973, 10.341, 8.8], [4.412, 6.795, 5.464], [4.245, 4.676, 7.966], [9.366, 8.758, 5.612], [4.045, 2.17, 8.549], [0.028, 6.093, 12.443], [7.913, 9.271, 6.193], [8.308, 4.665, 6.369], [7.144, 5.593, 5.565], [2.264, 9.379, 8.94], [10.48, 2.723, 10.757], [2.872, 6.86, 6.184], [5.365, 10.351, 8.442], [4.627, 6.302, 9.967], [7.734, 9.245, 7.841], [3.155, 9.641, 11.269], [6.051, 6.814, 5.979], [0.851, 4.862, 17.628], [7.751, 3.126, 6.343], [7.471, 8.794, 11.443], [4.179, 1.745, 15.186], [4.55, 1.078, 12.596], [10.17, 1.105, 13.242], [1.903, 3.441, 7.429], [1.094, 7.739, 10.763], [0.908, 4.65, 6.906], [5.561, 5.89, 18.832], [6.695, 9.162, 14.209], [0.64, 10.018, 6.923], [0.274, 8.526, 6.432], [4.538, 0.976, 7.592], [1.346, 2.253, 10.072], [1.712, 7.989, 5.794], [7.266, 9.698, 12.781], [0.298, 8.932, 13.629], [2.271, 5.902, 22.715], [8.044, 10.14, 17.379], [10.244, 2.407, 22.508], [8.82, 3.418, 13.574], [2.272, 9.403, 22.718], [5.079, 2.605, 20.503], [2.262, 4.148, 18.965], [8.973, 8.139, 17.538], [10.186, 9.444, 20.272], [6.142, 7.563, 20.834], [3.738, 9.401, 24.115], [6.402, 0.658, 23.013], [7.518, 2.41, 22.716], [4.99, 5.908, 22.531], [6.402, 7.656, 23.013], [0.879, 7.637, 20.757], [5.033, 0.655, 24.488], [2.3, 8.292, 15.972], [7.848, 4.158, 24.532], [7.43, 7.117, 18.989], [3.925, 3.839, 17.501], [0.846, 4.494, 20.529], [7.515, 9.408, 22.718], [1.025, 9.532, 18.68], [3.738, 2.401, 24.115], [8.995, 2.407, 24.096], [10.287, 7.657, 24.463], [7.846, 0.66, 24.531], [10.243, 5.906, 22.508], [3.737, 5.902, 24.113], [4.99, 9.407, 22.532], [0.951, 0.465, 20.885], [4.924, 1.847, 17.174], [2.59, 7.651, 24.531], [3.739, 4.17, 20.376], [2.59, 4.152, 24.531], [5.033, 7.653, 24.488], [1.158, 0.652, 22.996], [6.427, 0.75, 20.969], [2.308, 0.489, 19.338], [1.158, 4.152, 22.993], [6.375, 3.314, 16.485], [2.589, 0.651, 24.536], [4.337, 6.354, 20.27], [8.995, 5.906, 24.095], [10.085, 6.092, 20.532], [6.451, 3.942, 20.978], [10.288, 4.153, 24.464], [8.842, 1.32, 16.364], [10.285, 0.656, 24.464], [5.033, 4.155, 24.489], [3.978, 0.679, 20.359], [4.991, 2.408, 22.532], [6.242, 0.388, 16.88], [6.844, 6.634, 17.002], [5.427, 9.54, 20.39], [6.624, 9.079, 18.742], [2.272, 2.4, 22.717], [5.485, 5.042, 16.834], [1.157, 7.653, 22.993], [8.994, 9.406, 24.096], [8.003, 2.854, 15.348], [7.517, 5.907, 22.716], [1.683, 2.225, 18.673], [5.95, 2.263, 18.814], [7.848, 7.656, 24.53], [6.402, 4.157, 23.014], [10.243, 9.406, 22.508], [4.535, 5.95, 15.171], [8.973, 0.109, 19.143], [9.165, 4.372, 16.208], [4.68, 8.707, 16.899], [8.624, 5.473, 19.339], [1.984, 7.378, 13.917], [3.457, 0.47, 17.597], [8.554, 6.85, 15.519], [0.343, 3.679, 12.895], [8.877, 7.846, 20.316], [0.988, 3.518, 15.208], [7.768, 9.208, 15.39], [2.787, 6.162, 18.927], [5.304, 9.953, 14.45], [3.918, 8.366, 19.743], [1.342, 1.023, 15.96], [8.049, 1.797, 11.791], [3.735, 7.281, 12.36], [0.632, 10.144, 11.212], [8.571, 2.617, 20.021], [1.224, 7.428, 17.676]]}, "structure_after_r2SCAN": {"cell_angstrom": [10.5, 10.5, 30.0], "elements": "O Si Si Si O O O Si O O O O O O O Si O O Si Si O O Si O O Si O O Si O Si O Si O Si O O O Si O O O O O Si Si O O O Si O O O O Si O O Si O O O O O Si O Si O Si Si Si O O O O Hf O O O Hf Hf O Hf O Hf Hf O O Hf O O O O Hf O O O O Hf Hf O O O Hf O O Hf O O O O Hf O Hf Hf O O Hf Hf Hf O O O O O O O O O Hf O O Hf Hf Hf Hf O O O O Hf O O O O Ba O La O La La O O O O O O Ba Ba O O Ba La", "tags": "000101011001010100111011011100010111100000010000100101010111101011000101121212111112222212121112122222221121222112121211212212111121221211222111111111111111111111", "positions_angstrom": [[7.743, 0.365, 5.798], [9.655, 6.299, 8.417], [7.18, 1.645, 6.673], [10.146, 7.143, 11.256], [1.966, 5.513, 6.0], [2.331, 3.601, 9.801], [10.245, 7.582, 7.632], [1.799, 9.219, 10.501], [6.708, 1.93, 14.017], [6.762, 8.245, 5.603], [7.498, 1.3, 8.251], [2.194, 0.223, 13.37], [8.402, 5.485, 7.766], [7.096, 5.312, 14.692], [0.429, 5.288, 8.338], [5.245, 1.251, 14.085], [3.124, 0.401, 7.024], [3.268, 7.054, 7.762], [3.159, 0.587, 12.094], [5.91, 6.149, 14.03], [5.667, 5.739, 12.465], [9.973, 4.476, 6.046], [4.988, 6.87, 11.464], [6.221, 7.941, 11.165], [5.882, 6.712, 7.591], [0.582, 10.375, 12.895], [8.942, 8.214, 11.619], [7.443, 10.061, 10.294], [1.796, 0.036, 7.894], [5.55, 1.588, 6.474], [4.544, 6.226, 8.349], [2.369, 1.699, 11.24], [3.195, 3.532, 8.441], [9.376, 6.494, 9.966], [0.372, 4.819, 16.131], [6.482, 7.726, 14.012], [0.536, 6.349, 15.5], [1.057, 1.199, 8.789], [6.973, 10.341, 8.8], [4.412, 6.795, 5.464], [4.245, 4.676, 7.966], [9.366, 8.758, 5.612], [4.045, 2.17, 8.549], [0.047, 6.14, 12.434], [7.913, 9.271, 6.193], [8.308, 4.665, 6.369], [7.144, 5.593, 5.565], [2.264, 9.379, 8.94], [10.49, 2.754, 10.734], [2.872, 6.86, 6.184], [5.365, 10.351, 8.442], [4.665, 6.325, 9.953], [7.734, 9.245, 7.841], [3.195, 9.704, 11.23], [6.051, 6.814, 5.979], [0.949, 5.044, 17.625], [7.751, 3.126, 6.343], [7.487, 8.866, 11.441], [4.238, 1.919, 15.12], [4.59, 1.169, 12.554], [10.265, 1.182, 13.253], [1.903, 3.441, 7.429], [1.082, 7.78, 10.728], [0.908, 4.65, 6.906], [5.701, 6.119, 18.809], [6.777, 9.328, 14.185], [0.64, 10.018, 6.923], [0.274, 8.526, 6.432], [4.538, 0.976, 7.592], [1.352, 2.262, 10.072], [1.712, 7.989, 5.794], [7.342, 9.828, 12.743], [0.31, 8.984, 13.638], [2.4, 6.165, 22.661], [8.128, 10.368, 17.34], [10.374, 2.67, 22.455], [8.931, 3.504, 13.525], [2.401, 9.666, 22.664], [5.209, 2.859, 20.448], [2.376, 4.383, 18.965], [9.066, 8.362, 17.512], [10.291, 9.702, 20.214], [6.259, 7.82, 20.783], [3.867, 9.664, 24.062], [6.531, 0.922, 22.96], [7.647, 2.673, 22.662], [5.119, 6.171, 22.477], [6.531, 7.919, 22.96], [1.0, 7.89, 20.65], [5.162, 0.918, 24.434], [2.432, 8.481, 15.955], [7.977, 4.422, 24.478], [7.559, 7.36, 18.938], [4.023, 4.07, 17.467], [0.969, 4.75, 20.512], [7.644, 9.671, 22.665], [1.117, 9.791, 18.604], [3.867, 2.664, 24.062], [9.124, 2.67, 24.042], [10.416, 7.92, 24.409], [7.976, 0.922, 24.477], [10.372, 6.169, 22.454], [3.866, 6.165, 24.059], [5.119, 9.67, 22.478], [1.064, 0.709, 20.828], [5.007, 2.069, 17.114], [2.719, 7.914, 24.478], [3.874, 4.434, 20.349], [2.719, 4.415, 24.477], [5.162, 7.916, 24.435], [1.287, 0.915, 22.942], [6.564, 1.011, 20.906], [2.444, 0.705, 19.305], [1.287, 4.415, 22.94], [6.44, 3.544, 16.404], [2.718, 0.914, 24.482], [4.478, 6.598, 20.233], [9.124, 6.169, 24.042], [10.2, 6.357, 20.49], [6.589, 4.183, 20.918], [10.417, 4.416, 24.41], [8.922, 1.538, 16.321], [10.414, 0.919, 24.41], [5.162, 4.418, 24.436], [4.108, 0.921, 20.33], [5.12, 2.672, 22.479], [6.326, 0.624, 16.809], [6.933, 6.86, 16.941], [5.552, 9.804, 20.346], [6.741, 9.335, 18.684], [2.402, 2.663, 22.664], [5.572, 5.253, 16.834], [1.286, 7.916, 22.94], [9.123, 9.669, 24.042], [8.073, 3.059, 15.298], [7.646, 6.17, 22.663], [1.852, 2.456, 18.67], [6.036, 2.505, 18.743], [7.977, 7.919, 24.476], [6.531, 4.42, 22.96], [10.372, 9.669, 22.455], [4.679, 6.114, 15.123], [9.072, 0.358, 19.087], [9.266, 4.551, 16.17], [4.795, 8.91, 16.894], [8.763, 5.737, 19.264], [2.089, 7.514, 13.963], [3.557, 0.685, 17.553], [8.672, 7.057, 15.484], [0.454, 3.769, 12.877], [8.982, 8.099, 20.292], [1.104, 3.723, 15.193], [7.84, 9.404, 15.364], [2.932, 6.392, 18.872], [5.381, 10.108, 14.419], [4.052, 8.628, 19.656], [1.432, 1.191, 15.959], [8.127, 1.865, 11.772], [3.721, 7.349, 12.283], [0.666, 10.179, 11.23], [8.716, 2.859, 20.006], [1.34, 7.65, 17.687]]}, "run_times": ["melt and quench of 2 cells with the learned potential PET-MAD, 64 runs (162 atoms): 1,986 to 5,332 s each on 4 vCPUs (AMD EPYC, Intel Xeon).", "r²SCAN relaxation, 128 runs (162 atoms): 138 to 1,000 s each on 16 vCPUs (AMD EPYC, Intel Xeon).", "HSE06 single point, 4 runs (162 atoms): 457 to 751 s each on 16 vCPUs (AMD EPYC)."]}